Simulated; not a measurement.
{"formula": "Ni5PdGa2", "space_group": "Pbam", "property": "magnetocrystalline anisotropy and orbital moments", "method": {"name": "r²SCAN with spin–orbit coupling, in the projected form, by second variation, summed by tetrahedra, without the spins' canting", "program": "dft", "known_error": "On 20 ferromagnetic metals in our tests, given their measured structures and orders, it had the measured easy direction for 16 and the anisotropy constant within a factor of two for 10, but another order can reverse its sign. r²SCAN has no unique form for spins that can tilt. On 60 random magnets with small cells, in the DFT code but with smearing, older PAW data and coarser k-meshes, the spin–orbit part in its multicollinear form, which we trust less, differed from the projected form's by a median of 21%, and had the other sign for 6."}, "notes": ["The anisotropy is for 0 K, and includes the dipolar energy. We haven't tested the orbital moments against measurements.", "An element's sites are numbered as they come in the structure.", "The remaining notes are on the crystal's structure and ground state.", "r²SCAN can give a metal moments that are too large, or that the real one lacks, and can choose the wrong order."], "caution": "Some of these results are doubtful; see the notes after them.", "structure": {"cell": {"a": 5.125, "b": 10.227, "c": 3.58}, "sites": [["Ni", "2a", 0, 0, 0], ["Ni", "4g", 0.0066, 0.2456, 0], ["Ni", "4h", 0.2392, 0.8698, 0.5], ["Pd", "2c", 0, 0.5, 0], ["Ga", "4h", 0.2464, 0.1281, 0.5]], "relaxed_in": "r²SCAN", "starting_structure": "a calculated one from the Alexandria database"}, "values": {"anisotropy_constant_MJ_per_m3": 0.014, "anisotropy_energy_meV_per_magnetic_atom": 0.0016, "easy_axis": "c", "hard_axis": "a", "direction_is_clear_of_the_k_point_error": false, "spin_magnetisation_T": 0.24, "orbital_moments_μB": {"spins along c": {"Ni1": 0.028, "Ni2": 0.028, "Ni3": 0.024, "Pd": 0.006}, "spins along b": {"Ni1": 0.027, "Ni2": 0.025, "Ni3": 0.028, "Pd": 0.005}}}, "ground_state": {"method": "r²SCAN", "program": "dft", "energy_above_hull_meV_per_atom": 47, "magnetic_order": "ferromagnetic"}, "notes_on_the_results": {"notes": ["Spin–orbit coupling is added to the collinear state by second variation. In r²SCAN the spin moments within atomic spheres are Ni1 0.44, Ni2 0.44, Ni3 0.44, Pd 0.08 μB.", "The easiest direction comes out as c. Spins along b cost 0.0016 meV per magnetic atom more, and along a, the hardest, 0.0097. The barrier between the first two is K = 0.0140 MJ/m³, to within about 0.0375 from the k-points and how they are summed. K is too near its error, so which direction is easier isn't settled.", "In meV per magnetic atom, the energy along b less that along c is made of +0.0013 from spin–orbit coupling in second variation with smearing, +0.0001 from removing the smearing and +0.0003 from the dipolar fields between the atoms (without a sample's shape). Half the change in each element's spin–orbit energy is Ni +0.0150, Pd −0.0150, Ga −0.0001. That splits what two elements cause together equally between them, and would add up to the first part if second order were exact.", "Orbital moments are means over a site's atoms, projected on orthogonalised (Löwdin) atomic orbitals, in second variation, and positive where parallel to the atom's spin.", "The anisotropy field 2|K|/M would be 0.148 T and the hardness 0.56, but no field, magnetic hardness or energy product is given as a value, since K's sign isn't settled.", "The elements' parts nearly cancel, so second variation may be far off a self-consistent result.", "The dipolar part is summed over the spin density of the run without spin–orbit coupling. It leaves out each atom's field on itself, taking an atom to be all the points that lie nearest to it.", "In its projected form, r²SCAN sees the spin density only along the direction that is being tested, so a tilt of the spins away from that direction has no exchange field. Symmetry lets the spins cant when they lie along some of these directions. The projected form leaves out the energy of that canting, which can exceed the whole anisotropy, and reverse its sign.", "The finest k-mesh has 1,728 points. The directions' energies are summed on it by tetrahedra, which have no smearing but converge more slowly with the k-mesh. The density, the spin and orbital moments and the elements' shares have a Gaussian smearing of 0.1 eV. The PAW data and the cutoff, of 528 eV, are the defaults of the DFT code."]}, "run_times": {"this_property": ["r²SCAN single point (16 atoms, 216 k-points, spin-polarised): 56 s on 8 vCPUs (Intel Xeon).", "NumPy and SciPy, dipolar sum over the spin density: 10 s on 8 vCPUs (Intel Xeon).", "r²SCAN single point with force-theorem magnetic anisotropy, continued from the converged state (16 atoms, 216 k-points, 1,728-point k-mesh for the non-self-consistent bands, spin-polarised): 12 min on 8 vCPUs (Intel Xeon).", "Together these used 1.8 vCPU-hours."]}}